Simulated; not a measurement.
{"formula": "ZrTiSe4", "space_group": "P2/m", "property": "electric field gradients and quadrupole couplings", "method": {"name": "r²SCAN+rVV10", "program": "dft", "known_error": "In our tests on 74 crystals, 83 quadrupole couplings of various elements lay typically 10% from the measured ones, and within 25% four times in five, though small ones can be far off."}, "notes": ["The gradients are for atoms at rest. Vzz is the tensor's principal value of largest size. A coupling is the size of eQVzz/h, for the isotope's tabulated quadrupole moment Q (Stone, IAEA, INDC(NDS)-0833, 2021). A site's number counts its element's sites in the structure's order."], "caution": "Some of these results are doubtful; see the notes after them.", "structure": {"cell": {"a": 6.37, "b": 3.675, "c": 6.113, "beta": 90.06}, "sites": [["Zr", "1a", 0, 0, 0], ["Ti", "1e", 0.5, 0.5, 0], ["Se", "2m", 0.3455, 0, 0.248], ["Se", "2n", 0.1787, 0.5, 0.7436]], "relaxed_in": "r²SCAN+rVV10", "starting_structure": "a calculated one from the Materials Project"}, "values": {"sites": {"Zr": {"Vzz_1e21_V_per_m2": -2.93, "asymmetry": 0.04, "isotope": "91Zr", "quadrupole_coupling_size_MHz": 12.5, "highest_NQR_line_MHz": 3.75}, "Ti": {"Vzz_1e21_V_per_m2": -1.71, "asymmetry": 0.05, "Vzz_axis": "at 44° to its shortest bond (to Se)", "isotope": "49Ti", "quadrupole_coupling_size_MHz": 10.2, "highest_NQR_line_MHz": 2.19}, "Se1": {"Vzz_1e21_V_per_m2": -4.11, "asymmetry": 0.8}, "Se2": {"Vzz_1e21_V_per_m2": 4.21, "asymmetry": 0.28}}}, "ground_state": {"method": "r²SCAN+rVV10", "program": "dft", "energy_above_hull_meV_per_atom": 20, "magnetic_order": "none"}, "notes_on_the_results": {"notes": ["At Zr, Se1 and Se2, a coarser mesh of k-points may change the gradient by up to a quarter, or by 0.04 × 10²¹ V/m² where it is small.", "The remaining notes are on the crystal's structure and ground state.", "The ground state's bands, in r²SCAN+rVV10, touch or overlap only slightly, and that functional can close a real gap."]}, "run_times": {"this_property": ["r²SCAN+rVV10 single point with electric field gradients, 2 runs (6 atoms): 12 s (1,260 k-points) and 23 s (2,744 k-points) on 16 vCPUs (AMD EPYC)."]}}